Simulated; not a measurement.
{"formula": "Ca3Ni6PdB2", "space_group": "R-3m", "property": "plasma frequency and Fermi velocity", "method": {"name": "r²SCAN", "program": "The DFT code and BoltzTraP2 26.3.1", "known_error": "In our tests on 28 metals, its plasma frequencies missed the measured ones by 13% in the median and were mostly too high, most of all in the magnets Fe and FeSn, at 1.7 and 2.6 times the measured."}, "notes": ["BoltzTraP2 interpolated the bands from 2891 irreducible k-points. The sums over the Fermi surface are at 300 K, without spin–orbit coupling. The plasma frequency is Drude's, unscreened. All electrons are taken to have one mean free path λ, which isn't calculated. Correlations that make electrons heavier are left out."], "values": {"plasma_frequency_eV": 2.52, "rms_fermi_velocity_1e5_m_per_s": 3.99, "resistivity_times_mean_free_path_1e-16_ohm_m2": 32.9, "lowest_plasma_frequency_eV": 2.09, "highest_plasma_frequency_eV": 3.22, "resistivity_times_mean_free_path_along_best_axis_1e-16_ohm_m2": 22.0, "resistivity_times_mean_free_path_along_worst_axis_1e-16_ohm_m2": 43.7}, "structure": {"cell": {"a": 5.12, "c": 21.647}, "sites": [["Ca", "3a", 0, 0, 0], ["Ca", "6c", 0, 0, 0.1435], ["Ni", "18h", 0.1642, 0.8358, 0.3957], ["Pd", "3b", 0, 0, 0.5], ["B", "6c", 0, 0, 0.3314]], "relaxed_in": "r²SCAN", "starting_structure": "a calculated one from the Open Quantum Materials Database"}, "ground_state": {"method": "r²SCAN", "program": "dft", "energy_above_hull_meV_per_atom": 0, "magnetic_order": "none"}, "notes_on_the_results": {"notes": ["The plasma frequency is 2.09 eV in the ab plane and 3.22 along c, with a root mean square of 2.52. On their own k-mesh, these sums have 0.21 states per eV and atom at the Fermi level.", "The resistivity times λ is 43.7 × 10⁻¹⁶ Ω m² in the ab plane and 22.0 along c, with a harmonic mean of 32.9."]}, "run_times": {"this_property": ["r²SCAN single point with band energies (12 atoms, 320 k-points, bands at 58 k-points): 23 s on 4 vCPUs (AMD EPYC).", "r²SCAN single point with band energies, 10 runs (12 atoms, 320 k-points): from 14 s (bands at 132 k-points) to 31 s (bands at 968 k-points) on 16 vCPUs (AMD EPYC), summing to 3.9 min.", "BoltzTraP2, band interpolation and Boltzmann transport, 5 runs (12 atoms, 6 bands): from 4 s (58 irreducible k-points) to 91 s (2,891 irreducible k-points) on 4 vCPUs (AMD EPYC), summing to 2.0 min.", "Together these used 72 vCPU-minutes."]}}